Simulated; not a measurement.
{"material": "amorphous Al₆₃Si₃₂B₅ oxynitride with 33% N", "family": "silicate glasses and oxynitrides", "design": {"base": "Al", "second": "B", "second_percent": 5, "third": "Si", "third_percent": 32, "fourth": null, "fourth_percent": 0, "nitrogen": 33}, "nominal_atomic_percent": {"Al": 25.98, "B": 2.06, "N": 19.39, "O": 39.37, "Si": 13.2}, "method": "One cell of this glass, which learned potentials quenched from the melt and DFT then relaxed. One cell's values scatter about the glass's. Springs kept the hot anions from pairing. So fast a quench leaves more disorder than a real glass has, and the composition may really crystallise or unmix. VASP then calculated the cells in r²SCAN+rVV10 at one k-point, without spin. A learned potential proposes how the ions follow a strain or a field, and directions in which it slides are pinned. That can leave one cell's modulus a fifth too high. The moduli are Voigt's averages, an upper bound. Neighbours are counted within 1.32 times the cation's usual distance to its three nearest anions, and their means are over the cations. The mean bond length averages each kind of bond's median. The formation energy is from the elements' crystals and molecules, with no correction. The electrons' responses are plain r²SCAN's. The spectrum is of independent electrons on a finer mesh, with the empty bands raised by HSE06's shift. Tauc's line is fitted where α is 30,000 to 200,000 per cm, and no gap is given where it ends well below the cells' lowest transitions. The index is at 633 nm, from ε∞ in a finite field, with that spectrum's dispersion.", "check_against_measurements": {"summary": "Against measurements on dense films and bulk glasses of oxides and oxynitrides, this method's mean error, and its root-mean-square error in a change, were: density 1% low and 5% (45 cases); Young's modulus 18% low and 21% (29 cases); index 1% high and 3% (34 cases); dielectric constant κ 3% low and 37% (76 cases); Tauc gap 13% low and 23% (31 cases, and 1 with no value). Over amorphous materials of all sorts, they were 1% high and 2% for 50 bond lengths, and 1% high and 13% for 53 coordination numbers. No formation energy or thermal conductivity was compared.", "properties": {"density": {"bar": "met", "least_change_taken_as_resolved": "12%"}, "Young's modulus": {"bar": "missed, with an error in a change of 21% (23% among films), against a bar of 11% and 64% for predicting no change", "least_change_taken_as_resolved": "26%"}, "refractive index": {"bar": "missed, with an error in a change of 4.1% among films, against a bar of 3.5% and 19% for predicting no change", "least_change_taken_as_resolved": "7%"}, "dielectric constant κ": {"bar": "missed, with an error in a change of 37% (45% among films), against a bar of 15% and 90% for predicting no change", "least_change_taken_as_resolved": "45%"}, "Tauc gap": {"bar": "missed, with an error in a change of 23%, against a bar of 9% and 39% for predicting no change", "least_change_taken_as_resolved": "26%"}, "mean bond length": {"bar": "missed, with an error in a change of 2.7% among films, against a bar of 2% and 22% for predicting no change", "least_change_taken_as_resolved": "4%"}, "mean coordination number": {"bar": "missed, with an error in a change of 13% (15% among films), against a bar of 10% and 69% for predicting no change", "least_change_taken_as_resolved": "17%"}}}, "atoms_in_the_cell": {"Al": 27, "B": 2, "N": 19, "O": 41, "Si": 13}, "density_g_per_cm3": 2.874, "youngs_modulus_gpa": 141.088, "mean_coordination": 4.143, "mean_bond_length_angstrom": 1.776, "formation_energy_ev_per_atom": -2.409, "static_dielectric_constant": 7.316, "refractive_index": 1.753, "tauc_gap_ev": 5.017, "bulk_modulus_gpa": 96.544, "shear_modulus_gpa": 56.146, "electronic_dielectric_constant": 3.011, "hse06_gap_between_levels_at_gamma_ev": 4.115, "failures": [], "structure_from_the_learned_potential": {"cubic_cell_side_angstrom": 10.602, "positions_angstrom": {"Al": [[9.276, 4.307, 7.946], [4.74, 2.367, 1.633], [1.246, 4.992, 3.59], [6.643, 4.886, 6.27], [1.542, 6.969, 7.49], [0.491, 3.784, 0.268], [6.935, 7.396, 7.298], [6.957, 7.459, 4.678], [0.888, 2.183, 8.297], [3.385, 3.481, 9.71], [8.392, 2.553, 9.962], [8.329, 9.453, 5.736], [6.287, 0.379, 3.07], [0.396, 9.028, 6.401], [10.116, 0.617, 0.731], [8.949, 9.313, 8.942], [8.962, 9.224, 3.006], [9.511, 6.592, 5.203], [2.282, 6.249, 0.057], [3.482, 9.432, 7.571], [3.138, 0.608, 9.972], [9.292, 5.825, 2.131], [1.268, 10.179, 3.326], [1.092, 9.704, 9.325], [4.103, 2.134, 7.56], [3.646, 7.286, 3.318], [2.679, 2.316, 4.327]], "B": [[6.683, 8.835, 9.813], [1.127, 2.341, 2.212]], "N": [[1.273, 7.399, 1.131], [5.198, 7.7, 4.16], [8.533, 1.481, 0.83], [8.689, 8.109, 4.401], [10.141, 3.19, 9.245], [1.703, 8.836, 7.789], [10.466, 9.79, 1.938], [7.49, 3.739, 7.483], [1.636, 1.414, 3.14], [7.316, 4.095, 10.129], [2.497, 9.638, 0.052], [5.785, 0.935, 1.422], [4.905, 3.4, 8.718], [5.881, 5.817, 7.841], [3.753, 7.262, 1.426], [9.366, 9.331, 7.178], [7.733, 6.246, 5.886], [6.589, 8.831, 6.082], [9.949, 8.089, 10.008]], "O": [[5.352, 3.968, 1.432], [6.255, 6.258, 0.636], [0.677, 9.731, 4.859], [0.636, 2.011, 0.931], [4.613, 8.116, 7.987], [9.158, 5.933, 8.551], [3.962, 6.359, 9.737], [10.187, 5.668, 3.697], [0.333, 7.122, 6.191], [2.508, 2.928, 8.266], [7.517, 1.481, 8.812], [9.555, 2.655, 4.449], [3.997, 0.434, 8.352], [5.792, 1.782, 6.585], [5.524, 8.554, 10.421], [10.079, 10.497, 9.723], [10.084, 4.425, 6.373], [6.84, 1.898, 4.114], [7.491, 9.921, 2.206], [2.627, 9.027, 2.886], [0.483, 1.985, 6.605], [9.176, 7.574, 1.885], [7.359, 8.183, 8.829], [5.303, 10.484, 4.321], [7.446, 9.906, 10.206], [4.332, 2.41, 3.478], [2.565, 6.024, 3.711], [3.71, 2.206, 5.753], [3.519, 2.102, 0.298], [5.667, 4.005, 5.177], [1.589, 0.811, 9.1], [1.446, 3.639, 4.788], [2.186, 4.468, 0.008], [3.034, 6.09, 7.269], [8.283, 1.411, 6.319], [8.632, 0.056, 4.302], [7.85, 4.896, 2.137], [10.132, 5.395, 0.482], [3.717, 9.419, 5.873], [1.015, 3.768, 2.237], [1.108, 6.279, 9.132]], "Si": [[6.714, 4.711, 0.996], [2.564, 8.537, 1.3], [0.072, 3.138, 5.588], [8.375, 1.595, 4.721], [4.967, 7.12, 0.325], [4.333, 6.54, 8.068], [6.322, 4.276, 8.75], [10.144, 6.442, 9.688], [5.282, 2.454, 4.976], [5.122, 9.112, 5.171], [10.425, 8.264, 1.046], [7.273, 0.392, 0.874], [7.227, 2.037, 7.361]]}}, "structure_relaxed_by_dft": {"cubic_cell_side_angstrom": 10.558, "positions_angstrom": {"Al": [[9.232, 4.284, 7.903], [4.675, 2.346, 1.621], [1.272, 5.055, 3.576], [6.584, 4.822, 6.219], [1.513, 6.865, 7.467], [0.497, 3.772, 0.267], [6.648, 7.445, 7.249], [6.93, 7.541, 4.648], [0.885, 2.148, 8.239], [3.381, 3.423, 9.682], [8.391, 2.517, 9.924], [8.369, 9.478, 5.742], [6.258, 0.421, 3.054], [0.443, 8.965, 6.392], [10.089, 0.62, 0.763], [8.907, 9.294, 8.911], [8.933, 9.189, 3.017], [9.417, 6.54, 5.224], [2.269, 6.206, 0.079], [3.503, 9.341, 7.541], [3.091, 0.566, 9.917], [9.223, 5.794, 2.146], [1.275, 10.16, 3.331], [1.051, 9.606, 9.266], [4.102, 2.056, 7.539], [3.637, 7.377, 3.323], [2.668, 2.338, 4.332]], "B": [[6.644, 8.802, 9.753], [1.127, 2.366, 2.229]], "N": [[1.25, 7.335, 1.168], [5.213, 7.914, 4.057], [8.498, 1.475, 0.86], [8.692, 8.103, 4.428], [10.113, 3.167, 9.195], [1.754, 8.707, 7.772], [10.433, 9.741, 1.955], [7.469, 3.69, 7.447], [1.606, 1.436, 3.163], [7.3, 4.042, 10.098], [2.441, 9.571, 0.042], [5.736, 0.917, 1.399], [4.907, 3.302, 8.708], [5.835, 5.707, 7.834], [3.731, 7.222, 1.423], [9.413, 9.382, 7.182], [7.572, 6.265, 5.839], [6.588, 8.94, 6.032], [9.912, 8.055, 9.97]], "O": [[5.271, 3.956, 1.372], [6.225, 6.229, 0.574], [0.767, 9.674, 4.873], [0.629, 2.028, 0.946], [4.703, 7.958, 7.77], [9.095, 5.893, 8.522], [3.909, 6.37, 9.672], [10.136, 5.657, 3.694], [0.298, 7.072, 6.194], [2.512, 2.869, 8.238], [7.562, 1.421, 8.762], [9.561, 2.7, 4.372], [4.016, 0.351, 8.353], [5.788, 1.667, 6.597], [5.454, 8.529, 10.312], [10.038, 10.448, 9.734], [9.997, 4.461, 6.308], [6.89, 1.909, 4.018], [7.447, 9.885, 2.238], [2.639, 9.028, 2.86], [0.478, 2.026, 6.543], [9.101, 7.543, 1.884], [7.306, 8.182, 8.737], [5.256, 0.183, 4.411], [7.431, 9.836, 10.199], [4.288, 2.403, 3.446], [2.573, 6.112, 3.772], [3.679, 2.09, 5.748], [3.453, 2.046, 0.305], [5.631, 3.831, 5.206], [1.574, 0.737, 8.974], [1.482, 3.699, 4.779], [2.194, 4.434, 0.004], [2.989, 5.967, 7.22], [8.283, 1.434, 6.238], [8.706, 0.076, 4.266], [7.769, 4.876, 2.152], [10.058, 5.359, 0.498], [3.704, 9.457, 5.848], [1.043, 3.801, 2.243], [1.086, 6.223, 9.118]], "Si": [[6.665, 4.678, 0.982], [2.529, 8.487, 1.291], [0.087, 3.19, 5.533], [8.4, 1.616, 4.64], [4.931, 7.098, 0.308], [4.293, 6.393, 8.015], [6.305, 4.201, 8.719], [10.073, 6.397, 9.661], [5.257, 2.255, 4.955], [5.125, 9.252, 5.15], [10.368, 8.217, 1.059], [7.237, 0.389, 0.885], [7.23, 1.989, 7.32]]}}, "run_times": ["melt and quench on the learned potential PET-MAD-S 1.6 (with VASP's single points, to correct its pressure), 6 runs (97 to 102 atoms): 5,715 to 5,979 s each on 4 vCPUs (AMD EPYC).", "r²SCAN+rVV10 relaxation in VASP, 6 runs (97 to 102 atoms): 160 to 428 s each on 16 vCPUs (AMD EPYC, Intel Xeon).", "r²SCAN response to a field in VASP, 4 runs (97 to 102 atoms): 500 to 1,167 s each on 16 vCPUs (AMD EPYC).", "r²SCAN+rVV10 force constants in VASP, 4 runs (97 to 102 atoms): 356 to 577 s each on 16 vCPUs (AMD EPYC).", "r²SCAN+rVV10 elastic constants in VASP, 6 runs (97 to 102 atoms): 394 to 808 s each on 16 vCPUs (AMD EPYC).", "HSE06 levels in VASP, 4 runs (97 to 102 atoms): 73 to 86 s each on 16 vCPUs (AMD EPYC).", "r²SCAN optical spectrum in VASP, 4 runs (97 to 102 atoms): 229 to 522 s each on 16 vCPUs (AMD EPYC, Intel Xeon)."]}